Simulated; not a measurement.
{"formula": "BaAgF4", "space_group": "C2/c", "property": "effective masses", "method": {"name": "r²SCAN without spin–orbit coupling or phonons, as the bare bands' conductivity masses, averaged over each edge's carriers at 300 K", "program": "The DFT code and BoltzTraP2 26.3.1"}, "notes": ["A carrier's mass is the harmonic mean over directions.", "The distance to the next band is the least at one k-point, among the states within 0.1 eV of the edge.", "A density-of-states mass is that of one band with both spins which would hold as many carriers.", "The moments are held in their order, which a real crystal may have lost at 300 K. Another order, even of nearly the same energy, can halve or double a heavy mass.", "Values are capped at 50 mₑ. A heavier mass is only rough, and the interpolation's noise can make it far too light.", "Coordinates of k are in the reciprocal axes of the conventional cell.", "The remaining notes are on the crystal's structure and ground state.", "r²SCAN can choose the wrong magnetic order, or give one to a crystal that really has none."], "caution": "Some of these results are doubtful; see the notes after them.", "values": {"electron_mass_mₑ": 20, "electron_masses_by_direction_mₑ": {"at 22° from [10−1]": 12, "along b": 31, "at 2° from [101]": 31}, "electron_density_of_states_mass_mₑ": 15, "effective_density_of_conduction_states_at_300_K_per_cm3": 1.4e+21, "conduction_bottom_at": "zone-boundary point k = (0.5, 0.5, 0)", "distance_to_the_next_conduction_band_of_its_spin_eV": 0.0, "distance_to_the_conduction_bottom_of_the_other_spin_eV": 3.26, "hole_mass_mₑ": 5.9, "hole_masses_by_direction_mₑ": {"along c": 3.0, "along b": 6.2, "normal to the bc plane": "over 50"}, "hole_density_of_states_mass_mₑ": 4.2, "effective_density_of_valence_states_at_300_K_per_cm3": 2.1e+20, "valence_top_at": "zone-boundary point k = (1, 0, 0)", "distance_to_the_next_valence_band_of_its_spin_eV": 0.05, "distance_to_the_valence_top_of_the_other_spin_eV": 0.83}, "structure": {"cell": {"a": 10.943, "b": 4.764, "c": 7.81, "beta": 105.99}, "sites": [["Ag", "4c", 0.25, 0.25, 0], ["Ba", "4e", 0, 0.2572, 0.25], ["F", "8f", 0.0501, 0.2474, 0.9341], ["F", "8f", 0.2444, 0.0943, 0.3365]], "relaxed_in": "r²SCAN", "starting_structure": "a calculated one from the Alexandria database"}, "ground_state": {"method": "r²SCAN", "program": "dft", "energy_above_hull_meV_per_atom": 43, "magnetic_order": "ferromagnetic", "kind_of_order_is_decided_in_this_method": false}, "notes_on_the_results": {"notes": ["Holes, whose edge lies at the zone-boundary point k = (1, 0, 0): 3.02 mₑ along c, 6.16 along b and 69 normal to the bc plane, with a harmonic mean of 5.90. Their density-of-states mass, that of one band with both spins which would hold as many carriers as all their valleys do, is 4.16 mₑ. At the edge's own wavevector, the next band of its spin lies 0.22 eV lower. Among the states within 0.1 eV of the edge, that vertical distance falls to about 0.05 eV. The other spin's edge lies about 0.83 eV lower.", "The gap of these bands, 1.15 eV, is well under HSE06's, 2.83, so their edges may be other states than the real ones, or have other shapes.", "The remaining notes are on the crystal's structure and ground state.", "The crystal lies 43 meV per atom above another structure of this formula, one from OQMD in space group I4/mcm.", "The magnetic order is undecided, since the lowest states are too close to rank with confidence.", "Without a U, the gap in r²SCAN of a compound with moments on an open d shell can be several times too narrow."], "on_the_method": {"known_error": "We have no test on magnets or on bands as narrow as its electrons' and holes', whose masses depend strongly on the functional, and whose real carriers often hop as small polarons."}}, "run_times": {"this_property": ["r²SCAN single point with band energies, 5 runs (12 atoms, 256 k-points, spin-polarised): from 12 s (bands at 5 k-points) to 29 s (bands at 320 k-points) on 16 vCPUs (AMD EPYC), summing to 1.9 min.", "BoltzTraP2, band interpolation and Boltzmann transport (12 atoms, 4 bands, 351 irreducible k-points): 5 s on 4 vCPUs (Intel Xeon).", "Together these used 31 vCPU-minutes."]}}